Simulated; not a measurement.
{"formula": "BaCa3Rh", "space_group": "P6_3/mmc", "property": "orbital make-up of the electronic states", "method": {"name": "r²SCAN, with Löwdin's projections of the states", "program": "our DFT code", "known_error": "In our tests on 61 crystals, our DFT code and VASP agreed within 0.05 eV on a centre and 1 point on a share nine times in ten, but another choice of orbitals often changes a share by 10 to 60% of itself, and typically moves a centre by 0.1 eV, or by 0.3 for an early metal's d and 0.7 for a metal's p."}, "notes": ["Our DFT code projects the states on free atoms' orbitals, made orthogonal by Löwdin's method, and our own script averages over energy, so counts and shares are approximate.", "The remaining notes are on the crystal's structure and ground state.", "r²SCAN can give a metal moments that are too large, or that the real one lacks, and can choose the wrong order."], "caution": "Some of these results are doubtful; see the notes after them.", "values": {"filled_shells": null, "shares_at_the_fermi_level_percent": null}, "structure": {"cell": {"a": 8.259, "c": 6.474}, "sites": [["Ba", "2c", "1/3", "2/3", 0.25], ["Ca", "6h", 0.8416, 0.6832, 0.25], ["Rh", "2a", 0, 0, 0]], "relaxed_in": "r²SCAN", "starting_structure": "a calculated one from the Alexandria database"}, "ground_state": {"method": "r²SCAN", "program": "our DFT code", "energy_above_hull_meV_per_atom": 9, "magnetic_order": "ferromagnetic"}, "notes_on_the_results": {"notes": ["A run for this analysis departs from the ground state's: a moment differs by 0.68 μB. So one of the two isn't converged, or they are in different states. For that reason its figures, which follow, don't count as the crystal's values. Filled states per atom, of the shells that this analysis covers, with their centre, and in brackets their mean energies around the 10% and the 90% mark: Ba 5p, 6.0 electrons at −14.69 eV (−14.71 to −14.67); Rh 4d, 9.1 electrons at −1.93 eV (−2.45 to −1.26). Energies are from the Fermi level, and states are counted down to −12 eV, or −17 for Ba 5p. A shell may have gaps between its marks, and a little weight in a distant band can pull either one far out.", "A run for this analysis departs from the ground state's: a moment differs by 0.68 μB. So one of the two isn't converged, or they are in different states. For that reason its figures, which follow, don't count as the crystal's values. States at the Fermi level, per eV and per atom of each element: Ba 5d 1.113, Ca 3d 0.332 and Rh 4d 0.072. So the states there are 38% Ba 5d, 34% Ca 3d, 2% Rh 4d and 26% in other orbitals. The d shells of Ba and Ca are wide enough to take in part of their neighbours' states, so their shares can be too high. All the states, of both spins, per eV and atom: 0.592 at the Fermi level. Below it they average 0.809 over 0.3 eV and 0.793 over 1.5 eV, and above it 0.763 and 0.922. Within 1.5 eV of the Fermi level, and averaged over about 0.1 eV, that density is highest (1.37) at −1.30 eV, and stays above half of that from −1.43 to −1.07 eV. It is lowest (0.55) at the lower end of that range."]}, "run_times": {"this_property": ["Our DFT code, r²SCAN single point with density of states, 8 runs (10 atoms, 810-point k-mesh for the density of states, spin-polarised): from 43 s (150 k-points) to 76 s (576 k-points) on 16 vCPUs (AMD EPYC), summing to 8.0 min.", "Of these, the runs added for the analysis of the shells (methods run: r²SCAN) used 65 vCPU-minutes.", "Of these, the runs added for the analysis of the Fermi level (methods run: r²SCAN) used 63 vCPU-minutes.", "A calculation may also rest on runs that weren't added for it."]}}